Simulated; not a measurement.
{"formula": "CoTeO3", "space_group": "Pnma", "property": "effective masses", "method": {"name": "r²SCAN+U without spin–orbit coupling or phonons, as the bare bands' conductivity masses, averaged over each edge's carriers at 300 K", "program": "The DFT code and BoltzTraP2 26.3.1"}, "notes": ["A carrier's mass is the harmonic mean over directions.", "The distance to the next band is the least at one k-point, among the states within 0.1 eV of the edge.", "Spin–orbit coupling on its heavy atoms can change the masses markedly.", "The moments are held in their order, which a real crystal may have lost at 300 K. Another order, even of nearly the same energy, can halve or double a heavy mass.", "These masses can depend strongly on the U, and with the same U two codes differed by a quarter in one of our tests. Real carriers in such a crystal may hop as small polarons, which are left out.", "Coordinates of k are in the reciprocal axes of the conventional cell.", "The remaining notes are on the crystal's structure and ground state.", "In our tests on oxides, the gap in r²SCAN with a U missed measured ones by 0.5 eV on average, and was about as often too wide as too narrow.", "r²SCAN+U can choose the wrong magnetic order, or give one to a crystal that really has none."], "caution": "Some of these results are doubtful; see the notes after them.", "structure": {"cell": {"a": 6.026, "b": 7.54, "c": 5.352}, "sites": [["Co", "4a", 0, 0, 0], ["Te", "4c", 0.0099, 0.25, 0.4867], ["O", "4c", 0.4488, 0.25, 0.6635], ["O", "8d", 0.1837, 0.565, 0.6331]], "relaxed_in": "r²SCAN+U (U = 2.3 eV on Co)", "starting_structure": "a calculated one from the Materials Project"}, "values": {"electron_mass_mₑ": 13, "electron_masses_by_direction_mₑ": {"along a": 10, "along b": 14, "along c": 15}, "electron_density_of_states_mass_mₑ": 9.2, "effective_density_of_conduction_states_at_300_K_per_cm3": 7e+20, "conduction_bottom_at": "Γ", "distance_to_the_next_conduction_band_of_its_spin_eV": 0.0, "hole_mass_mₑ": 2.3, "hole_masses_by_direction_mₑ": {"along a": 1.4, "along b": 3.0, "along c": 3.9}, "hole_density_of_states_mass_mₑ": 3.4, "effective_density_of_valence_states_at_300_K_per_cm3": 1.6e+20, "valence_top_at": "near k = (0, 0.11, 0.13)", "distance_to_the_next_valence_band_of_its_spin_eV": 0.23}, "ground_state": {"method": "r²SCAN+U", "program": "dft", "energy_above_hull_meV_per_atom": 41, "magnetic_order": "antiferromagnetic"}, "notes_on_the_results": {"notes": ["The valence band comes within 0.02 eV of its top at Γ too."], "on_the_method": {"known_error": "We have no test on magnets or on bands as narrow as its electrons', whose masses depend strongly on the functional and the U, and whose real carriers often hop as small polarons."}}, "run_times": {"this_property": ["r²SCAN+U single point with band energies, 7 runs (20 atoms, 160 k-points, spin-polarised): from 15 s (bands at 1 k-point) to 47 s (bands at 320 k-points) on 16 vCPUs (AMD EPYC), summing to 3.9 min.", "BoltzTraP2, band interpolation and Boltzmann transport (20 atoms, 10 bands, 616 irreducible k-points): 43 s on 4 vCPUs (AMD EPYC).", "Together these used 65 vCPU-minutes."]}}